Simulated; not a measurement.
{"formula": "HgIn4As4Se", "space_group": "R3m", "property": "point defect", "of": {"defect": "Li on Hg's site"}, "method": {"name": "HSE06 supercell at one k-point, with the atoms held where r²SCAN+rVV10 left them after a search in PBEsol, and corrected for its size", "program": "VASP 6.6.1, with our DFT code for the band gap and the permittivities, and pydefect 0.10.1 for the correction", "known_error": "Only two deep acceptors' levels were checked, which were 0.06 and 0.13 eV deeper than measured; those tests had no host whose gap r²SCAN closes."}, "notes": ["Charges from +1 to −1 were calculated, in a supercell of 70 atoms whose images lie 11.4 Å apart. There, at one mean-value k-point, away from Γ, VASP relaxed ten defect structures with PBEsol, and then, with r²SCAN+rVV10, the best at each charge that the defect held. A relaxation stops, often at its first step in the second functional, once it is predicted to gain under 4 meV more in the first or 8 meV in the second, and that gain is counted. One that runs out of steps may have up to 50 meV left. The size correction (after Kumagai and Oba) uses a static permittivity of 14.5 to 15.3 by axis, from our DFT code's perturbation theory with r²SCAN. That functional gives this crystal next to no gap, so the permittivity is a rough one, from a coarse k-mesh that avoids the points of high symmetry.", "A shallow level's depth isn't the hybrid's own, since the model takes its mass and permittivity from the study in r²SCAN."], "caution": "Some of these results are doubtful; see the notes after them.", "values": {"host_band_gap_eV": 0.3, "stable_charges": [0, -1], "transition_levels": [{"charges": "0/-1", "above_valence_band_eV": 0.03, "below_conduction_band_eV": 0.27, "kind": "shallow acceptor"}]}, "structure": {"cell": {"a": 4.304, "c": 52.931}, "sites": [["Hg", "3a", 0, 0, 0], ["In", "3a", 0, 0, 0.1972], ["In", "3a", 0, 0, 0.3978], ["In", "3a", 0, 0, 0.5965], ["In", "3a", 0, 0, 0.7975], ["As", "3a", 0, 0, 0.0483], ["As", "3a", 0, 0, 0.2471], ["As", "3a", 0, 0, 0.4477], ["As", "3a", 0, 0, 0.8474], ["Se", "3a", 0, 0, 0.6458]], "relaxed_in": "r²SCAN+rVV10", "starting_structure": "a calculated one, made by putting other elements into a structure from the Materials Project or the Crystallography Open Database and relaxing it with the learned potential PET-OMat"}, "ground_state": {"method": "r²SCAN+rVV10", "program": "our DFT code", "energy_above_hull_meV_per_atom": 10, "magnetic_order": "none"}, "notes_on_the_results": {"notes": ["VASP then ran HSE06 on two of the defect's structures and on the perfect cell, with the atoms held. Those are the states that were stable in r²SCAN or might become so, and the hybrid hasn't tested any other charge. The valence-band top is the perfect cell's highest level, moved by r²SCAN's step from its k-point to the true top, and the gap of 0.3 eV is HSE06's by our DFT code. Spin–orbit coupling is left out, and may narrow that gap by up to a few tenths of an eV.", "As the Fermi level rises through the gap, the defect's charge goes from 0 to −1. (0/−1) is shallow: no deeper state of its hole was found, and a hydrogen-like model with a calculated band mass of 0.51 free-electron masses binds it by roughly 0.031 eV. No positive state was found to be stable in the gap.", "Counting from the valence-band top, the study from r²SCAN+rVV10's energies, in the same gap, has (0/−1) shallow, about 0.031 eV from the valence-band top by a hydrogen-like model.", "At a charge of −1, it has 3 Se at 2.53 Å and 1 As at 2.54 Å, where Hg had 1 As at 2.56 Å and 3 Se at 2.72 Å, and lies 0.3 Å off the site.", "With so narrow a gap in r²SCAN the bands are far from parabolic, so the band mass is rough, and so is a shallow level's depth. Only the nearest neighbours are listed, so longer bonds may be left out.", "In r²SCAN+rVV10 the crystal's bands meet or nearly do, so its step to the valence-band top is rough.", "The remaining notes are on the crystal's structure and ground state.", "The ground state's bands, in r²SCAN+rVV10, touch or overlap only slightly, and that functional can close a real gap."]}, "run_times": {"this_property": ["Our DFT code, r²SCAN single point, 2 runs (10 atoms): 14 s (49 k-points) and 35 s (361 k-points) on 4 vCPUs (AMD EPYC).", "Our DFT code, r²SCAN single point with band energies, 2 runs (10 atoms, 196 k-points): 16 s (bands at 88 k-points) and 42 s (bands at 280 k-points) on 16 vCPUs (AMD EPYC).", "Our DFT code, r²SCAN single point with band energies (10 atoms, 196 k-points, bands at 3 k-points): 23 s on 4 vCPUs (AMD EPYC).", "Our DFT code, HSE06 single point (10 atoms, 64 k-points): 71 s on 16 vCPUs (AMD EPYC).", "Our DFT code, HSE06 single point with band energies, 2 runs (10 atoms, 64 k-points, bands at 3 k-points): 86 s to 1.9 min each on 16 vCPUs (AMD EPYC).", "Our DFT code, r²SCAN single point with band energies (10 atoms, 100 k-points, bands at 4 k-points): 10 s on 4 vCPUs (AMD EPYC).", "Our DFT code, r²SCAN DFPT permittivity and Born charges with their ground state (10 atoms, 25 k-points): 10 min on 4 vCPUs (Intel Xeon Platinum 8488C).", "Our DFT code, r²SCAN DFPT Γ-point phonons with their ground state (10 atoms, 25 k-points): 34 min on 4 vCPUs (AMD EPYC).", "pydefect, finite-size charge corrections, 11 runs: 2 to 3 s each on 4 vCPUs, summing to 30 s.", "Its runs, timed or not, include those on the perfect crystal, and the semilocal search for the defect's structures."]}}